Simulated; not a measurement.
{"formula": "SrCaS2", "space_group": "P6_3/mmc", "property": "Bader charges", "method": {"name": "r²SCAN+rVV10, with Bader's analysis of the density", "program": "our DFT code", "known_error": "In our tests on over 100 crystals, our DFT code's and VASP's mean charges of an element differed by 0.01 e in the median, and by about 0.3 e at most, in perchlorates, where our DFT code's match a calculation with all the electrons."}, "notes": ["A Bader charge is not an oxidation state: in a salt it's usually smaller, and in an alloy it also counts how the atoms share the space.", "Our own script averages the atoms' charges, and gives any maximum of the density on a bond between two like atoms of a non-metal or metalloid to those atoms.", "The remaining notes are on the crystal's structure and ground state.", "The gap in r²SCAN+rVV10 is typically 20 to 30% too narrow, by our tests."], "caution": "The crystal's structure or ground state is in some doubt; see the notes after the results.", "structure": {"cell": {"a": 4.08, "c": 13.842}, "sites": [["Sr", "2c", "1/3", "2/3", 0.25], ["Ca", "2a", 0, 0, 0], ["S", "4f", "1/3", "2/3", 0.6166]], "relaxed_in": "r²SCAN+rVV10", "starting_structure": "a calculated one from the Alexandria database"}, "values": {"mean_charges_e": {"Sr": 1.5, "Ca": 1.52, "S": -1.51}, "mean_basin_volumes_Å3": {"Sr": 19.2, "Ca": 13.4, "S": 33.6}}, "ground_state": {"method": "r²SCAN+rVV10", "program": "our DFT code", "energy_above_hull_meV_per_atom": 63, "magnetic_order": "none"}, "notes_on_the_results": {"notes": ["The remaining notes are on the crystal's structure and ground state.", "Another structure of this formula, one from Alexandria in space group R-3m, lies 50 meV per atom below the crystal."]}, "run_times": {"this_property": ["Our DFT code, r²SCAN+rVV10 single point with Bader charges (8 atoms, 243 k-points): 21 s on 4 vCPUs (Intel Xeon)."]}}